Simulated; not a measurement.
{"step": "SiI3OCH(CH3)2* → SiI2OCH(CH3)2* + I*", "face": "Ti₅Si₃(0001)", "about": "Part of a network of reactions for the thermal atomic layer deposition of Ti5Si3 on itself. The slab was cut from the crystal at rev-vdW-DF2's lattice (a = 7.444, c = 5.105 Å), and is 7.7 Å thick, with its lowest 53% of atoms held and Si and Ti outermost. In rev-vdW-DF2 it had the lowest surface energy of 13 endings of 3 low-index faces that aren't polar, each in its smallest cell, at chemical potentials midway between those of the film's equilibria with its two neighbouring solids. It's a magnet in rev-vdW-DF2, with up to 0.3 μB on an atom, and the learned potentials that proposed its structures take no spin. In rev-vdW-DF2's tests of this slab with Cl, CO and an adatom, a finer k-mesh than the energies' moved an energy of adsorption by up to 0.005 eV (0.2%), and more held layers by 0.08 eV (3.8%), where the percentages are of those energies' mean size. The moments lie in the slab's held underside, and the calculated crystal has none. They vary by a few μB a cell with the method and the k-mesh, at little cost in energy. r²SCAN+rVV10 would make the clean slab a stronger magnet, and 10 meV an atom lower than without spin, but that state isn't used.", "method": "Plane-wave PAW DFT in our DFT code. rev-vdW-DF2 made the structures and vibrations, from starts that learned potentials proposed, and r²SCAN+rVV10, optB88-vdW and RPBE are single points on those structures. optB88-vdW is close kin to rev-vdW-DF2, so their agreement shows little, and RPBE has no dispersion, so it binds large fragments too weakly. A star marks what is adsorbed. Each fragment is alone in its cell on a clean face, where a film that grows is crowded and rough. Energies are electronic, with no zero-point energy unless they say so. The slab is Ti54Si36, with its lowest 48 atoms held, in a cell of 1.44 nm² by 25 Å, with a dipole correction. Its k-mesh is 2×2 shifted for structures and 3×3 shifted for energies, which are extrapolated from a Gaussian smearing of 0.2 eV. Each energy had a search for lower electronic states. rev-vdW-DF2's also tested for a magnet, and the other methods have spin only where it found one. Wavenumbers are with the slab held still, so by the reduced mass the stretch of a bond to one of its atoms is too low, by up to about half where that atom is much the lighter. Reactants and products are each at their lowest found, and apart, from runs that aren't among those timed here. For a metal complex that any cycle doses, a whole silane, H2, O2, O3 and N2O, that is only among the forms in which it lands from the gas. Free molecules and solids were relaxed in rev-vdW-DF2 too, in cells and meshes of their own, and each method has one cutoff for them and the slab. Atoms count as bonded within 1.22 times the sum of their covalent radii plus 0.1 Å, and hollows of different stacking aren't told apart.", "search": "The learned potential PET-MAD began 18 scans and 40 guesses with the bonds half made, and refined the lowest, which it also tried at 24 other places. Another learned potential climbed from 32 copies of the lowest tops. DFT tried 4 of the lowest paths, and a lower one may exist. Moves between sites and conformers are taken to be faster than the step. One calculator jumped between all these structures, which is the likely cause of any warning on its trajectory's energy.", "known_errors": ["Against 15 barriers of small molecules on Ru, Rh, Ir and NiAl, derived from measurements (three are those of functionals that match molecular beams, one of them RPBE), the mean absolute error was 0.41 eV (46% of the mean size) in rev-vdW-DF2, 0.50 (55%) in r²SCAN+rVV10, 0.35 (39%) in optB88-vdW and 0.16 (18%) in RPBE. On average rev-vdW-DF2 put the 7 from the gas 0.56 eV (77%) too low, the 5 splittings on the surface 0.29 eV (31%) too low and the 3 recombinations 0.28 eV (22%) too high. In rev-vdW-DF2, 29 differences between them of over 0.2 eV (0.87 on average) were 58% off, and 86% had the right sign. So rev-vdW-DF2 missed our pass mark (0.2 eV and 25%, with differences under 50% off and 85% right in sign). RPBE met it. Trends between faces are barely tested. No measured case had a halogen, a precursor or a large ligand, or was on Mo or a silicide.", "A random 162 steps were searched again on PET-MAD alone, about three times as hard and from another seed. In rev-vdW-DF2 its top was over 0.1 eV lower (about 14% of a typical barrier) in 24, and that much higher in 11. Only 10 of the lower ones were converged saddles that lead to the products, and those were at most 0.5 eV lower.", "As a test of the program alone, VASP made r²SCAN+rVV10 single points on the same structures for 1099 steps of smaller fragments without spin. Its barriers differed from our DFT code's by a mean 0.004 eV (0.6% of their mean size), and by at most 0.03."], "outcome": "The top is a saddle that was converged on DFT's forces, with a negative curvature along its mode. DFT relaxations from its two sides gave the structures before and after it. Those could stop at 0.05 eV/Å, so either may be a shelf and no true minimum.", "top_above_the_reactants_eV": {"rev-vdW-DF2": 0.1, "r²SCAN+rVV10": 0.11, "optB88-vdW": 0.08, "RPBE": 0.09, "range": "0.03 eV, of values near zero (0.03 eV without RPBE)"}, "top_above_the_free_molecule_eV": {"rev-vdW-DF2": -3.22, "r²SCAN+rVV10": -3.2, "optB88-vdW": -3.29, "RPBE": -1.2, "range": "2.09 eV, 77% of their mean size (0.09 eV without RPBE)", "signs": "agree"}, "reaction_energy_eV": {"rev-vdW-DF2": -2.37, "r²SCAN+rVV10": -2.58, "optB88-vdW": -2.29, "RPBE": -2.24, "range": "0.34 eV, 14% of their mean size (0.29 eV without RPBE)", "signs": "agree"}, "rates": {"about": "By transition-state theory, at kT/h over the highest in free energy of the top and the two sides, with no tunnelling, diffusion or count of equivalent paths. Where two fragments meet, a constant is per site, and is to be multiplied by both coverages. The adsorbate's atoms vibrate harmonically on a rigid slab, with imaginary modes and those under 50 cm⁻¹ raised to that, which understates the entropy of what is loosely bound.", "°C": [200, 300, 400], "forward": {"rev-vdW-DF2_zero_point_change_to_the_top_eV": -0.01, "rev-vdW-DF2_prefactor_over_the_top_at_300_°C_per_s": "3.3e+12", "log10_rate_constant_per_s": {"rev-vdW-DF2": [11.5, 11.7, 11.8], "r²SCAN+rVV10": [11.4, 11.6, 11.7], "optB88-vdW": [11.7, 11.8, 11.9], "RPBE": [11.6, 11.8, 11.9], "range": [0.3, 0.2, 0.2], "range_without_RPBE": [0.3, 0.2, 0.2]}}, "backward": {"rev-vdW-DF2_zero_point_change_to_the_top_eV": -0.02, "rev-vdW-DF2_prefactor_over_the_top_at_300_°C_per_s": "3.0e+12", "log10_rate_constant_per_s": {"rev-vdW-DF2": [-13.7, -9.1, -5.9], "r²SCAN+rVV10": [-16.0, -11.0, -7.5], "optB88-vdW": [-12.6, -8.2, -5.1], "RPBE": [-12.2, -7.9, -4.8], "range": [3.8, 3.1, 2.7], "range_without_RPBE": [3.4, 2.8, 2.4]}}, "from_the_gas": {"about": "Of an ideal gas that is trapped at every collision, and then either leaves or takes this step, on 15 sites a nm².", "collisions_per_site_and_s_at_10_Pa": [3700.0, 3400.0, 3100.0], "log10_chance_per_collision": {"rev-vdW-DF2": [0.0, 0.0, 0.0], "r²SCAN+rVV10": [0.0, 0.0, 0.0], "optB88-vdW": [0.0, 0.0, 0.0], "RPBE": [0.0, 0.0, 0.0], "range": [0.0, 0.0, 0.0], "range_without_RPBE": [0.0, 0.0, 0.0]}}}, "in_rev-vdW-DF2": {"apart": {"SiI3OCH(CH3)2*": "O to 1 Ti; Si to 1 Si and 2 Ti; I to 1 Si and 2 Ti; I to 1 Ti", "SiI2OCH(CH3)2*": "O to 1 Ti; Si to 3 Ti; I to 1 Ti (×2)", "I*": "I to 3 Ti"}, "along_the_path": {"before": {"eV_against_the_top_on_the_structures_mesh": -0.1, "parting_Si12–I15_Å": 2.74, "bonded": "O to 1 Ti; Si to 1 Si and 2 Ti; I to 1 Si and 2 Ti; I to 1 Ti"}, "top": {"eV_against_the_top_on_the_structures_mesh": 0.0, "parting_Si12–I15_Å": 3.34, "bonded": "O to 1 Ti; Si to 1 Si and 2 Ti; I to 1 Si and 2 Ti; I to 1 Ti"}, "after": {"eV_against_the_top_on_the_structures_mesh": -1.48, "parting_Si12–I15_Å": 5.57, "bonded": "O to 1 Ti; Si to 1 Si and 2 Ti; I to 2 Ti; I to 3 Ti"}}, "at_the_top": {"bonds_to_the_slab_Å": {"O11–Ti(s)": [2.18], "Si12–Si(s)": [2.64], "Si12–Ti(s)": [2.64, 3.06], "I13–Ti(s)": [2.77, 3.04], "I13–Si(s)": [3.13], "I15–Ti(s)": [2.68]}, "own_bonds_Å": {"C1–C5": 1.51, "C5–C7": 1.51, "C5–O11": 1.5, "O11–Si12": 1.73, "Si12–I13": 2.93, "Si12–I14": 2.59}, "bader_charge_e": -1.16, "bader_charges_e": {"C1": 0.01, "C5": 0.38, "C7": 0.02, "O11": -1.33, "Si12": 0.99, "I13": -0.45, "I14": -0.4, "I15": -0.47}, "work_function_eV": {"clean": 4.54, "with_it": 4.54}, "d_band_centre_of_the_bonded_atoms_when_clean_eV": 0.95, "moment_of_the_cell_μB": {"clean": 2.07, "with_it": 0.84}, "largest_move_of_a_slab_atom_Å": 0.32, "wavenumbers_cm-1": "61i 30 33 44 50 62 74 75 76 103 119 128 136 143 184 204 239 274 324 358 430 438 618 779 878 909 915 1071 1133 1161 1320 1329 1354 1367 1423 1424 1436 1447 2935 2937 2966 3002 3011 3017 3027", "structure_Å": "C1 0.00 0.00 3.21; H2 0.14 0.57 4.13; H3 0.49 0.55 2.39; H4 -1.08 -0.06 3.00; C5 0.61 -1.37 3.39; H6 0.09 -1.90 4.21; C7 2.10 -1.35 3.64; H8 2.30 -0.78 4.56; H9 2.63 -0.87 2.81; H10 2.50 -2.37 3.77; O11 0.34 -2.21 2.18; Si12 -0.17 -3.86 2.15; I13 -2.92 -2.85 2.28; I14 -0.43 -4.62 4.61; I15 2.84 -5.21 2.67; Ti(s) 0.14 -1.62 0.08; Ti(s) -1.63 -4.41 0.02; Si(s) 0.92 -4.06 -0.24; Ti(s) -3.21 -1.68 -0.21; Si(s) -4.24 -4.12 -0.26; Ti(s) 3.19 -5.34 0.02"}}, "doubts": ["Some of these results are doubtful; see the notes after them."], "notes_on_the_results": {"doubts": ["SiI3OCH(CH3)2* has no spin in r²SCAN+rVV10, which would make the slab a stronger magnet. Its energy includes rev-vdW-DF2's change with spin less the clean slab's, of -0.01 eV.", "SiI3OCH(CH3)2* had the program's warning on its electronic state: unconfirmed state.", "SiI2OCH(CH3)2* has no spin in r²SCAN+rVV10, which would make the slab a stronger magnet. Its energy includes rev-vdW-DF2's change with spin less the clean slab's, of -0.01 eV.", "SiI2OCH(CH3)2* had the program's warning on its electronic state: unconfirmed state.", "I* has no spin in r²SCAN+rVV10, which would make the slab a stronger magnet. Its energy includes rev-vdW-DF2's change with spin less the clean slab's, of -0.03 eV.", "I* had the program's warning on its electronic state: unconfirmed state.", "The top has no spin in r²SCAN+rVV10, which would make the slab a stronger magnet. Its energy includes rev-vdW-DF2's change with spin less the clean slab's, of -0.02 eV.", "The top had the program's warning on its electronic state: unconfirmed state.", "On PET-MAD the molecule broke as it landed in 81 of 112 tries, so it probably also has a faster way to split than this one."]}, "run_times": ["a search for a fragment's poses with the learned potential PET-MAD (105 atoms): 2,874 s on 16 vCPUs (AMD EPYC).", "a search for a step's saddles with the learned potential PET-MAD (105 atoms): 1,481 s on 16 vCPUs (AMD EPYC).", "rev-vdW-DF2 search for a saddle and its ends in our DFT code, with the learned potential PET-MAD choosing the steps, 2 runs (105 atoms): 2,674 to 5,359 s each on 16 vCPUs (AMD EPYC, Intel Xeon).", "rev-vdW-DF2 relaxation of a slab in our DFT code (90 atoms): 360 s on 16 vCPUs (AMD EPYC).", "rev-vdW-DF2 single point on a slab in our DFT code, with a search for lower electronic states, 4 runs (90 to 105 atoms): 38 to 9,352 s each on 16 vCPUs (AMD EPYC, Intel Xeon).", "r²SCAN+rVV10 single point on a slab in our DFT code, with a search for lower electronic states, 2 runs (90 to 105 atoms): 203 to 334 s each on 16 vCPUs (AMD EPYC, Intel Xeon).", "optB88-vdW single point on a slab in our DFT code, with a search for lower electronic states (90 atoms): 889 s on 16 vCPUs (AMD EPYC).", "RPBE single point on a slab in our DFT code, with a search for lower electronic states (90 atoms): 1,175 s on 16 vCPUs (AMD EPYC).", "searches for saddles and their ends with a learned potential, and not DFT (105 atoms): 27 s on one shared H100.", "rev-vdW-DF2 single point on a slab in our DFT code, with a search for lower electronic states (105 atoms): 1,839 s on 32 vCPUs (Intel Xeon).", "optB88-vdW single point on a slab in our DFT code, with a search for lower electronic states (105 atoms): 636 s on 32 vCPUs (AMD EPYC).", "RPBE single point on a slab in our DFT code, with a search for lower electronic states (105 atoms): 1,456 s on 32 vCPUs (Intel Xeon).", "rev-vdW-DF2 force constants of an adsorbate by finite differences in our DFT code, 3 runs (105 atoms): 1,105 to 2,476 s each on 16 vCPUs (AMD EPYC, Intel Xeon)."]}